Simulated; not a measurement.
{"formula": "Li4SnGeO6", "space_group": "C2", "property": "relaxed structure and formation energy", "method": {"name": "r²SCAN", "program": "dft", "known_error": "On oxides and halides in our tests, it missed measured formation enthalpies by 0.07 eV per atom and volumes by 1% on average. Its competing phases and elements may have used any of our builds. Put on one zero, their energies agreed within 0.13 meV per atom in nine of ten, but about one magnetic run in fifty ended in another state."}, "notes": ["A learned potential took the relaxation's first steps, and DFT finished it. No distortion of lower symmetry was looked for, except any that an order of spins or orbitals brings, so the crystal may be unstable against one.", "The values with spin–orbit coupling rest on a further run, with no atom moved. All the others leave it out.", "The hull is built from a list of measured and predicted phases of these elements, in the same method. Most of those were relaxed by a learned potential and then loosely by DFT, which in a few left the potential's cell as it was.", "A label such as Li1 counts that element's sites, in the structure's order.", "The formation energy is relative to bcc Li, grey Sn, diamond Ge and O₂ molecules.", "Our list of phases has no other structure of this formula, so none was compared.", "The gap in r²SCAN is typically 20 to 30% too narrow, by our tests."], "values": {"formation_energy_eV_per_atom": -2.086, "energy_above_hull_meV_per_atom": 11, "cohesive_energy_eV_per_atom": 4.63, "band_gap_eV": 4.54, "gap_is_direct": false, "least_direct_gap_eV": 4.72, "density_g_per_cm3": 4.74, "volume_Å3_per_atom": 9.19, "magnetic_order": "none", "formation_energy_with_spin_orbit_eV_per_atom": -2.084, "band_gap_with_spin_orbit_eV": 4.54, "least_direct_gap_with_spin_orbit_eV": 4.73, "dimensions_of_bonding": 3, "is_polar": true, "nearest_neighbours_Å": {"Ge–O": 1.91, "Li–O": 2.03, "Sn–O": 2.06}, "neighbours": {"Li1, Li3 and Li4": "6 O at 2.08 to 2.28 Å [LiO₆ octahedron, angles 80 to 104°]", "Li2": "6 O (2 at 2.03, 2 at 2.04 and 2 at 2.42 Å) [LiO₆ octahedron, uneven bonds, angles 82 to 100°]", "Sn": "6 O at 2.06 Å [SnO₆ octahedron, angles 80 to 94°]", "Ge": "6 O (4 at 1.91 and 2 at 1.93 Å) [GeO₆ octahedron]", "O1 and O2": "1 Ge at 1.91 to 1.93 Å, 4 Li at 2.03 to 2.28 Å and 1 Sn at 2.06 Å", "O3": "1 Ge at 1.91 Å, 1 Sn at 2.06 Å and 4 Li (1 at 2.13, 2 at 2.14 and 1 at 2.42 Å)"}, "shortest_distances_of_other_pairs_Å": {"Li–Li": 2.78, "Li–Ge": 2.87, "Li–Sn": 2.96, "Sn–Ge": 2.96}, "lowest_mixture_of_other_formulas": [{"formula": "Li2SnO3", "space_group": "C2/c", "share_of_atoms": 0.5, "formation_energy_eV_per_atom": -2.061}, {"formula": "Li2GeO3", "space_group": "C2/c", "share_of_atoms": 0.5, "formation_energy_eV_per_atom": -2.133, "structure_is_by_analogy": true}], "energy_above_that_mixture_meV_per_atom": 11}, "structure": {"cell": {"a": 5.123, "b": 8.912, "c": 5.112, "beta": 109.08}, "sites": [["Li", "2a", 0, 0, 0], ["Li", "2a", 0, 0.3119, 0], ["Li", "2a", 0, 0.6787, 0], ["Li", "2b", 0, 0.8334, 0.5], ["Sn", "2b", 0, 0.4992, 0.5], ["Ge", "2b", 0, 0.1655, 0.5], ["O", "4c", 0.2184, 0.3226, 0.73], ["O", "4c", 0.2326, 0.1606, 0.2743], ["O", "4c", 0.2366, 0.0174, 0.7284]], "relaxed_in": "r²SCAN", "before_relaxation": {"source": "a calculated one from the Open Quantum Materials Database", "space_group": "C2", "cell": {"a": 5.15, "b": 8.941, "c": 5.129, "beta": 109.43}, "sites": [["Li", "2a", 0, 0, 0], ["Li", "2a", 0, 0.3169, 0], ["Li", "2a", 0, 0.6798, 0], ["Li", "2b", 0, 0.8344, 0.5], ["Sn", "2b", 0, 0.5006, 0.5], ["Ge", "2b", 0, 0.1666, 0.5], ["O", "4c", 0.2225, 0.3244, 0.7334], ["O", "4c", 0.2319, 0.1629, 0.2725], ["O", "4c", 0.238, 0.0173, 0.7319]]}}, "notes_on_the_results": {"notes": ["Through their 6 O, Li1 to Li3 each share edges with 8 Li, 2 Sn and 2 Ge, and corners with 2 Li (Li–O–Li 170 to 172°), 2 Sn and 2 Ge. Through its 6 O, Li4 shares edges with 6 Li, 3 Sn and 3 Ge, and corners with 6 Li (Li–O–Li 170 to 172°). Through its 6 O, Sn shares edges with 9 Li and 3 Ge, and corners with 6 Li. Through its 6 O, Ge shares edges with 9 Li and 3 Sn, and corners with 6 Li.", "The Li₂GeO₃ in the mixture lies 5 meV per atom below a measured form, which is in space group Cmc2_1 (COD 8103600).", "No moments survive from a start with parallel spins.", "The band gap is indirect, from the zone-boundary point k = (0, 1, 0) to Γ. The least direct gap lies at Γ. Here k is in the reciprocal axes of the conventional cell."]}, "run_times": {"relaxation_and_ground_state": ["The learned potential PET-MAD, first guess at the structure, which DFT may not use (12 atoms): 15 s on 4 vCPUs (Intel Xeon).", "r²SCAN single point, 3 runs (12 atoms): from 4 s (60 k-points) to 20 s (100 k-points, spin-polarised) on 4 vCPUs, summing to 37 s.", "r²SCAN relaxation (12 atoms, 100 k-points, 5 steps): 12 s on 4 vCPUs (AMD EPYC).", "r²SCAN single point with band energies (12 atoms, 100 k-points, bands at 150 k-points): 5 s on 16 vCPUs (AMD EPYC).", "r²SCAN single point with band energies (12 atoms, 100 k-points, bands at 20 k-points): 5 s on 4 vCPUs (AMD EPYC).", "r²SCAN+SOC single point with band energies (12 atoms, 60 k-points, bands at 12 k-points): 10 s on 16 vCPUs (Intel Xeon).", "Together these used 8.6 vCPU-minutes."]}}